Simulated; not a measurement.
{"formula": "V2Co9Al", "space_group": "P4/mmm", "property": "Bader charges", "method": {"name": "r²SCAN, with Bader's analysis of the density", "program": "our DFT code", "known_error": "In our tests on over 100 crystals, our DFT code's and VASP's mean charges of an element differed by 0.01 e in the median, and by about 0.3 e at most, in perchlorates, where our DFT code's match a calculation with all the electrons."}, "notes": ["Sites are numbered by element in the order of the structure's list, and are given only where an element's atoms differ by 0.05 e or more.", "A Bader charge is not an oxidation state: in a salt it's usually smaller, and in an alloy it also counts how the atoms share the space.", "Our own script averages the atoms' charges, and gives any maximum of the density on a bond between two like atoms of a non-metal or metalloid to those atoms.", "Electrons between the atoms, as in an electride, count as an atom's unless the density has a maximum there.", "The remaining notes are on the crystal's structure and ground state.", "r²SCAN puts the magnetic metals Cr, Fe and Co too low in energy beside many of their compounds, so one that has been made can seem unstable, most of all where that element is among its competing phases.", "r²SCAN can give a metal moments that are too large, or that the real one lacks, and can choose the wrong order."], "values": {"mean_charges_e": {"V": 1.08, "Co": -0.46, "Al": 1.99}, "charges_of_unlike_sites_e": {"Co1": -0.62, "Co2": -0.36, "Co3": -0.33, "Co4": -0.54}, "mean_basin_volumes_Å3": {"V": 9.1, "Co": 12.1, "Al": 5.1}}, "structure": {"cell": {"a": 3.557, "c": 10.443}, "sites": [["V", "2g", 0, 0, 0.3313], ["Co", "1c", 0.5, 0.5, 0], ["Co", "2e", 0, 0.5, 0.5], ["Co", "2h", 0.5, 0.5, 0.3338], ["Co", "4i", 0, 0.5, 0.1699], ["Al", "1a", 0, 0, 0]], "relaxed_in": "r²SCAN", "starting_structure": "a calculated one from the Alexandria database"}, "ground_state": {"method": "r²SCAN", "program": "our DFT code", "energy_above_hull_meV_per_atom": 102, "magnetic_order": "ferrimagnetic"}, "run_times": {"this_property": ["Our DFT code, r²SCAN single point with Bader charges (12 atoms, 726 k-points, spin-polarised): 77 s on 16 vCPUs (Intel Xeon)."]}}